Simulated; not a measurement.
{"formula": "TlBr", "space_group": "Pm-3m", "property": "an insulator's gap by GW with its levels iterated, and r²SCAN's screening held", "method": {"name": "evGW₀, starting from the crystal as relaxed in r²SCAN+rVV10", "program": "VASP 6.6.1; our DFT code", "as_run": ["evGW₀, by VASP on top of our DFT code's G₀W₀, on the structure that r²SCAN+rVV10 relaxed in our DFT code, without spin–orbit coupling or phonons. The levels in G are iterated, while the orbitals and the screening stay r²SCAN's."], "by_quantity": ["band gap, least direct gap: evGW₀"], "in_general": "The quasiparticle levels are put back into the Green's function until they reproduce themselves, while the orbitals and the screening stay r²SCAN's. That suits s and p semiconductors, and fails where r²SCAN's bands are poor. Spin–orbit coupling and phonons are left out. On nine simple solids it missed measured gaps, with phonons' effect removed, by 0.1 eV on average and 0.4 at worst. Our DFT code calculates the first step and VASP the further cycles. Our own scripts extrapolate the first step in plane waves and k-points, add the cycles' change, and interpolate onto denser bands."}, "notes": ["evGW₀, by VASP on top of our DFT code's G₀W₀, on the structure that r²SCAN+rVV10 relaxed in our DFT code, without spin–orbit coupling or phonons. The levels in G are iterated, while the orbitals and the screening stay r²SCAN's.", "Convergence: the first step is our DFT code's, extrapolated in its k-mesh and basis. What the cycles add to it is VASP's, on 32 k-points with the screening cut off at 100 eV. The numerical error is about ±0.08 eV, its largest part from the first step's extrapolations.", "Spin–orbit coupling on Tl can narrow the gap by tenths of an eV or more where its p or d states form a band edge, above all a degenerate one."], "values": {"band_gap_by_evGW₀_in_eV": 3.41, "least_direct_gap_by_evGW₀_in_eV": 3.41}, "structure": {"cell": {"a": 3.946}, "sites": [["Tl", "1a", 0, 0, 0], ["Br", "1b", 0.5, 0.5, 0.5]], "relaxed_in": "r²SCAN+rVV10", "starting_structure": "a measured one from the Crystallography Open Database"}, "notes_on_the_results": {"notes": ["Band gap by evGW₀: 3.41 eV, direct, at X.", "Between the two edge states r²SCAN gives a gap of 2.23 eV, one step of GW from it gives 3.27 and evGW₀ gives 3.41.", "One step keeps only the share Z of the correction, 0.79 at the top and 0.82 at the bottom, and iterating the levels restores part of the rest."], "on_the_method": {"caveats": ["The numerical error is about ±0.08 eV, its largest part from the first step's extrapolations."], "uncertainty_of_the_calculation": {"band gap": "0.08 eV"}}}, "run_times": {"this_calculation": ["Our DFT code, G₀W₀@r²SCAN quasiparticle energies with their ground state, 6 runs (2 atoms): from 3 s (2×2×2 k-mesh, 150 bands, 100 eV screening cutoff) to 2.4 min (2×2×2 k-mesh, 1,135 bands, 400 eV screening cutoff) on 4 vCPUs (Intel Xeon), summing to 4.4 min.", "Our DFT code, G₀W₀@r²SCAN quasiparticle energies with their ground state (2 atoms, 2×2×2 k-mesh, 2,070 bands, 600 eV screening cutoff): 5.3 min on 16 vCPUs (Intel Xeon).", "Our DFT code, r²SCAN+rVV10 single point with band energies (2 atoms, 128 k-points, bands at 17 k-points): 2 s on 4 vCPUs (Intel Xeon)."]}}